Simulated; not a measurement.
{"formula": "Ti6WRu5", "space_group": "Immm", "property": "plasma frequency and Fermi velocity", "method": {"name": "r²SCAN", "program": "The DFT code and BoltzTraP2 26.3.1", "known_error": "In our tests on 28 metals, its plasma frequencies missed the measured ones by 13% in the median and were mostly too high, most of all in the magnets Fe and FeSn, at 1.7 and 2.6 times the measured."}, "notes": ["BoltzTraP2 interpolated the bands from 4232 irreducible k-points. The sums over the Fermi surface are at 300 K, without spin–orbit coupling. The plasma frequency is Drude's, unscreened. All electrons are taken to have one mean free path λ, which isn't calculated. Correlations that make electrons heavier are left out."], "structure": {"cell": {"a": 4.359, "b": 6.159, "c": 13.073}, "sites": [["Ti", "4g", 0, 0.2514, 0], ["Ti", "8l", 0, 0.2498, 0.3329], ["W", "2b", 0, 0.5, 0.5], ["Ru", "2c", 0.5, 0.5, 0], ["Ru", "4i", 0, 0, 0.1681], ["Ru", "4j", 0.5, 0, 0.3331]], "relaxed_in": "r²SCAN", "starting_structure": "a calculated one from the Alexandria database"}, "values": {"plasma_frequency_eV": 4.94, "rms_fermi_velocity_1e5_m_per_s": 5.41, "resistivity_times_mean_free_path_1e-16_ohm_m2": 11.9, "lowest_plasma_frequency_eV": 4.79, "highest_plasma_frequency_eV": 5.16, "resistivity_times_mean_free_path_along_best_axis_1e-16_ohm_m2": 11.2, "resistivity_times_mean_free_path_along_worst_axis_1e-16_ohm_m2": 12.5}, "ground_state": {"method": "r²SCAN", "program": "dft", "energy_above_hull_meV_per_atom": 39, "magnetic_order": "none"}, "notes_on_the_results": {"notes": ["The plasma frequency is 5.16 eV along b, 4.87 along c and 4.79 along a, with a root mean square of 4.94. On their own k-mesh, these sums have 0.47 states per eV and atom at the Fermi level.", "The resistivity times λ is 11.2 × 10⁻¹⁶ Ω m² along b, 12.2 along a and 12.5 along c, with a harmonic mean of 11.9."]}, "run_times": {"this_property": ["r²SCAN single point with band energies, 13 runs (12 atoms, 243 k-points): from 10 s (bands at 77 k-points) to 38 s (bands at 1,058 k-points) on 16 vCPUs, summing to 5.0 min.", "BoltzTraP2, band interpolation and Boltzmann transport, 4 runs (12 atoms): from 4 s (7 bands, 77 irreducible k-points) to 12 s (8 bands, 1,331 irreducible k-points) on 4 vCPUs (Intel Xeon), summing to 30 s.", "BoltzTraP2, band interpolation and Boltzmann transport (12 atoms, 8 bands, 4,232 irreducible k-points): 77 s on 32 vCPUs (AMD EPYC).", "Together these used 2.0 vCPU-hours."]}}